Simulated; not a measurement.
{"material": "Pm-3m ScPt₃(111) on Fm-3m Rh(111)", "family": "joints between two conductors", "design": {"substrate": "Rh", "film": "ScPt3", "fit": 1}, "method": "One abrupt interface between two stoichiometric slabs in vacuum, at 0 K, with the film strained to the substrate. Indices are on the axes of each space group's standard setting. Each crystal was relaxed beforehand in r²SCAN+rVV10 in VASP. The learned potential PET-MAD ranked its faces and endings, and with D3 chose the arrangement, and but for magnetic metals and some other magnets set the film's thinning and inner displacements and each slab's far face, which DFT holds as they are. r²SCAN+rVV10 in our DFT code (PAW, 480 eV, dipole correction) relaxed up to 6 Å on each side of the interface, and the same atoms of each slab alone, for up to three pairs of endings. The values are those of the pair with the highest work of separation less the cost of its two cuts, which is the potential's less what the bare slabs gain in DFT.", "check_against_measurements": {"summary": "The works were compared with published values for 30 pairs. The 6 pairs of solid elements, whose values rest on estimated surface energies, were 0.27 J/m² off (root mean square), but the 24 of a metal on a carbide, nitride or boride, mostly measured as liquid drops and then raised by 28% (the median by which the solid metals' calculated surface energies exceed their liquids' measured surface tensions), were 1.3 J/m² too high on average, and their differences hardly beat predicting none (1.15 against 1.26 J/m²). The work functions of 41 faces, nearly all of elements, were 0.31 eV off, and 0.11 eV too low on average. Works between other compounds, and the distance, are unchecked. About a fifth of the library was added after this comparison: most of its magnets, ordered alloys and semimetals, every crystal of over 24 atoms, and those with Pr, Nd or a noble gas.", "properties": {"work of separation": {"bar": "missed, with an error in a change of 1.18 J/m², against a bar of 0.45 and 1.44 for predicting no change", "least_change_taken_as_resolved": "1.45 J/m²"}, "contact potential": {"bar": "missed, with an error in a change of 0.41 eV, against a bar of 0.30 and 0.82 for predicting no change", "least_change_taken_as_resolved": "0.45 eV"}}}, "warnings": ["Nothing tests how far the two crystals would react in time, or whether this interface could be grown. Other faces, endings or oxygen contents can give very different values."], "substrate": {"formula": "Rh", "space_group": "Fm-3m", "lattice_lengths_A": [3.795, 3.795, 3.795], "face": "(111)", "cells_in_the_ending": 1, "outer_planes_before_relaxing": "Rh, Rh at 2.2 Å", "bare_work_function_eV": 5.22}, "film": {"formula": "ScPt3", "space_group": "Pm-3m", "lattice_lengths_A": [3.973, 3.973, 3.973], "face": "(111)", "cells_in_the_ending": 1, "outer_planes_before_relaxing": "ScPt₃, ScPt₃ at 2.3 Å", "on_the_relaxed_bare_face": "each element's outermost atom lies at a depth of 0.0 Å for Sc and 0.1 Å for Pt", "note": "The lattice lengths are the unstrained crystal's, and the bare levels the strained film's.", "bare_work_function_eV": 4.97}, "fit": "1 cell of ScPt₃(111) on 4 of Rh(111), with [1-10] along [10-1], in 24.9 Å² and 48 atoms; the film is strained by −4.5% and −4.5% in the plane and +3.7% along its normal", "values": {"work_of_separation_J_per_m2": 4.56, "shortest_distance_across_A": 2.74, "contact_potential_eV": -0.25}, "standard_errors": {}, "definitions": {"work_of_separation_J_per_m2": "The energy to part the interface into two relaxed slabs, with the film still strained.", "shortest_distance_across_A": "The shortest distance between an atom of the substrate and one of the film.", "contact_potential_eV": "The film's work function less the substrate's, on the bare faces that join."}, "search": ["the learned potential PET-MAD, with D3's dispersion, relaxed 32 placings, and has a work of separation of 4.71 J/m² for this one", "ScPt₃ ends, before relaxing and in one cell of its face, in ScPt₃, ScPt₃ at 2.3 Å"], "other_endings": [], "bonding": "shortest distance across 2.74 Å (Pt–Rh, the film's atom first); contacts within 1.17 times their covalent radii and 0.7 Å of both atoms' shortest: Pt–Rh 36.1 per nm² at 2.74–2.78 Å, Sc–Rh 12.0 per nm² at 2.81–2.82 Å", "structure": {"cell_A": [[5.366, 0.0, 0.0], [-2.683, 4.647, 0.0], [0.0, 0.0, 38.4]], "symbols": "Rh Rh Rh Rh Rh Rh Rh Rh Rh Rh Rh Rh Rh Rh Rh Rh Rh Rh Rh Rh Rh Rh Rh Rh Sc Pt Pt Pt Sc Pt Pt Pt Sc Pt Pt Pt Sc Pt Pt Pt Sc Pt Pt Pt Sc Pt Pt Pt", "substrate_atoms": 24, "positions_from_the_learned_potential_A": [[1.34, 0.77, 6.64], [0.0, 1.55, 8.78], [0.01, 0.0, 10.94], [1.35, 0.78, 13.13], [0.01, 1.56, 15.33], [0.01, 0.0, 17.45], [0.0, 3.1, 6.64], [-1.34, 3.87, 8.78], [-1.34, 2.33, 10.94], [0.01, 3.1, 13.15], [-1.33, 3.88, 15.33], [-1.34, 2.32, 17.49], [4.03, 0.77, 6.64], [2.68, 1.55, 8.78], [2.69, 0.0, 10.94], [4.03, 0.78, 13.13], [2.69, 1.55, 15.26], [2.69, 0.01, 17.49], [2.69, 3.1, 6.64], [1.34, 3.87, 8.78], [1.35, 2.33, 10.94], [2.69, 3.1, 13.13], [1.35, 3.88, 15.33], [1.36, 2.32, 17.49], [0.0, 0.01, 31.76], [4.02, 2.32, 31.59], [1.36, 2.32, 31.59], [2.69, 0.02, 31.59], [2.69, 1.55, 29.28], [1.35, 3.88, 29.23], [-1.34, 3.88, 29.23], [0.01, 1.55, 29.23], [0.01, 3.1, 26.89], [1.35, 0.78, 26.89], [4.03, 0.78, 26.89], [2.69, 3.1, 26.89], [0.01, 0.0, 24.51], [-1.34, 2.33, 24.51], [1.35, 2.33, 24.51], [2.69, 0.0, 24.51], [2.69, 1.55, 22.13], [1.35, 3.88, 22.16], [-1.34, 3.88, 22.16], [0.01, 1.55, 22.16], [0.01, 3.1, 19.86], [1.34, 0.78, 19.77], [4.04, 0.78, 19.77], [2.69, 3.11, 19.77]], "relaxed_positions_A": [[1.34, 0.77, 6.64], [0.0, 1.55, 8.78], [0.01, 0.0, 10.94], [1.34, 0.78, 13.13], [0.01, 1.55, 15.33], [-0.0, 0.01, 17.46], [0.0, 3.1, 6.64], [-1.34, 3.87, 8.78], [-1.34, 2.33, 10.94], [0.0, 3.1, 13.15], [-1.33, 3.87, 15.34], [-1.35, 2.33, 17.5], [4.03, 0.77, 6.64], [2.68, 1.55, 8.78], [2.69, 0.0, 10.94], [4.03, 0.78, 13.13], [2.7, 1.55, 15.27], [2.68, 0.01, 17.5], [2.69, 3.1, 6.64], [1.34, 3.87, 8.78], [1.35, 2.33, 10.94], [2.69, 3.1, 13.13], [1.35, 3.87, 15.33], [1.35, 2.33, 17.5], [-0.01, 0.01, 31.78], [4.01, 2.33, 31.6], [1.35, 2.33, 31.6], [2.68, 0.03, 31.6], [2.68, 1.56, 29.29], [1.34, 3.89, 29.25], [-1.35, 3.89, 29.25], [-0.0, 1.56, 29.25], [-0.0, 3.11, 26.9], [1.34, 0.79, 26.9], [4.02, 0.78, 26.9], [2.68, 3.11, 26.9], [-0.0, 0.01, 24.52], [-1.35, 2.33, 24.52], [1.34, 2.33, 24.52], [2.68, 0.01, 24.52], [2.69, 1.56, 22.15], [1.35, 3.88, 22.16], [-1.34, 3.88, 22.16], [0.0, 1.55, 22.16], [0.01, 3.1, 19.85], [1.35, 0.77, 19.77], [4.04, 0.78, 19.77], [2.69, 3.11, 19.77]], "largest_force_eV_per_A": 0.023}, "run_times": ["structure search with the learned potential PET-MAD and D3 (48 atoms): 111 s on 16 vCPUs (AMD EPYC).", "r²SCAN+rVV10 relaxation of a slab in our DFT code, 3 runs (24 to 48 atoms): 33 to 98 s each on 16 vCPUs (AMD EPYC).", "r²SCAN+rVV10 single point of a slab in our DFT code, 3 runs (24 to 48 atoms): 49 to 110 s each on 16 vCPUs (AMD EPYC)."]}